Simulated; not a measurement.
{"formula": "Sc5Co2Au", "space_group": "I4/mcm", "property": "orbital make-up of the electronic states", "method": {"name": "r²SCAN, with Löwdin's projections of the states", "program": "our DFT code", "known_error": "In our tests on 61 crystals, our DFT code and VASP agreed within 0.05 eV on a centre and 1 point on a share nine times in ten, but another choice of orbitals often changes a share by 10 to 60% of itself, and typically moves a centre by 0.1 eV, or by 0.3 for an early metal's d and 0.7 for a metal's p."}, "notes": ["Our DFT code projects the states on free atoms' orbitals, made orthogonal by Löwdin's method, and our own script averages over energy, so counts and shares are approximate.", "A shell's centre is the mean energy of the middle 80% of its filled states, over all its element's atoms, and its marks are the means around their 10% and 90% points. Its count includes its share of the bonds, so a formally empty shell has one too.", "Energies are from the Fermi level, and states are counted down to −12 eV, or −17 for Sc 3d. A shell may have gaps between its marks, so its centre is a mean and needn't be a level. Weight in a distant band can pull a mark far out, and the centre too.", "Densities of states are of both spins, and are converged to about 5%, except beside narrow peaks and in dips. Those at the Fermi level are averaged over about 0.1 eV, so beside a steep edge they take in its tail.", "The rest of the states lies in shells that aren't named, such as most elements' outer s, or in no orbital, as between the atoms. Most metals' empty p shells aren't projected on, so their neighbours' counts and shares take in part of that weight.", "The d shell of Sc is wide enough to take in part of the neighbours' states, so its weight in the filled states and at the Fermi level can be too high.", "These states are calculated without spin–orbit coupling, which would split Au 5d.", "The remaining notes are on the crystal's structure and ground state.", "r²SCAN puts the magnetic metals Cr, Fe and Co too low in energy beside many of their compounds, so one that has been made can seem unstable, most of all where that element is among its competing phases."], "structure": {"cell": {"a": 6.855, "c": 12.868}, "sites": [["Sc", "4c", 0, 0, 0], ["Sc", "16l", 0.1729, 0.6729, 0.1378], ["Co", "8h", 0.3798, 0.8798, 0], ["Au", "4a", 0, 0, 0.25]], "relaxed_in": "r²SCAN", "starting_structure": "a calculated one from the Alexandria database"}, "values": {"filled_shells": {"Sc 3d": {"electrons_per_atom": 1.9, "centre_eV": -1.69, "lower_mark_eV": -4.1, "upper_mark_eV": -0.2}, "Co 3d": {"electrons_per_atom": 8.0, "centre_eV": -1.74, "lower_mark_eV": -2.6, "upper_mark_eV": -0.8}, "Au 5d": {"electrons_per_atom": 9.5, "centre_eV": -5.34, "lower_mark_eV": -5.5, "upper_mark_eV": -5.1}}, "states_at_the_fermi_level_per_eV_per_atom": 0.63, "mean_states_per_eV_per_atom_in_ranges_from_the_fermi_level": {"−1.5 to 0 eV": 1.01, "−0.3 to 0 eV": 0.84, "0 to 0.3 eV": 0.92, "0 to 1.5 eV": 1.27}, "shares_at_the_fermi_level_percent": {"Sc 3d": 64, "Co 3d": 14, "Au 5d": 1, "the rest": 21}, "states_at_the_fermi_level_per_eV_per_atom_of_its_element": {"Sc 3d": 0.64, "Co 3d": 0.35, "Au 5d": 0.052}}, "ground_state": {"method": "r²SCAN", "program": "our DFT code", "energy_above_hull_meV_per_atom": 60, "magnetic_order": "none"}, "notes_on_the_results": {"notes": ["Within 1.5 eV of the Fermi level the density of states, per eV and atom and averaged over about 0.1 eV, is highest (1.88) at +0.50 eV. It stays above half of that from +0.12 to +0.88 eV. Within 1.5 eV of the Fermi level it is lowest (0.63) at the Fermi level."]}, "run_times": {"this_property": ["Our DFT code, r²SCAN single point with density of states (16 atoms, 6×6×6 k-mesh, 11×11×11 k-mesh for the density of states): 27 s on 16 vCPUs (AMD EPYC)."]}}